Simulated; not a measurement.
{"formula": "Al(C4O4)(OH)·3H2O", "space_group": "P-1", "property": "band gap under pressure", "method": {"name": "r²SCAN+rVV10, from cells of slightly less and more volume with the shape and atoms relaxed, at 0 K", "program": "dft", "known_error": "In our tests of r²SCAN on nine mostly stiff crystals without moments, the gap's dE/d ln V was on average 1.0 eV from the measured one and its dE/dP 7 meV per GPa, though a soft crystal's error per GPa can be many times that."}, "notes": ["Its molecules, chains or layers are only weakly bound to one another, so the modulus, and any slope per GPa, is rough.", "The remaining notes are on the crystal's structure and ground state.", "In a crystal of molecules, the gap in r²SCAN+rVV10 was typically 35 to 45% narrower than by G₀W₀ in our tests."], "values": {"gap_slope_with_pressure_meV_per_GPa": -54.3, "gap_slope_with_log_volume_eV": 1.2, "least_direct_gap_slope_with_log_volume_eV": 1.21, "hydrostatic_bulk_modulus_GPa": 22.0}, "structure": {"cell": {"a": 7.164, "b": 7.255, "c": 8.034, "alpha": 96.39, "beta": 105.43, "gamma": 112.6}, "sites": [["Al", "2i", 0.1923, 0.1885, 0.1034], ["H", "2i", 0.1599, 0.9138, 0.8555], ["H", "2i", 0.2318, 0.4571, 0.3648], ["H", "2i", 0.2793, 0.8298, 0.0849], ["H", "2i", 0.2895, 0.5689, 0.2057], ["H", "2i", 0.4017, 0.644, 0.7438], ["H", "2i", 0.4576, 0.7242, 0.9558], ["H", "2i", 0.4905, 0.1121, 0.7775], ["C", "2i", 0.0712, 0.2532, 0.7547], ["C", "2i", 0.0792, 0.3287, 0.5951], ["C", "2i", 0.1212, 0.9307, 0.3482], ["C", "2i", 0.1223, 0.8546, 0.5101], ["O", "2i", 0.1104, 0.9267, 0.9572], ["O", "2i", 0.195, 0.3216, 0.9139], ["O", "2i", 0.2122, 0.4794, 0.5637], ["O", "2i", 0.2344, 0.0972, 0.3183], ["O", "2i", 0.2369, 0.9222, 0.6689], ["O", "2i", 0.2372, 0.4364, 0.2424], ["O", "2i", 0.3799, 0.773, 0.136], ["O", "2i", 0.4851, 0.2613, 0.1435]], "relaxed_in": "r²SCAN+rVV10", "starting_structure": "a calculated one from the Materials Cloud three-dimensional crystals database, as copied in the data set Massive Atomic Diversity"}, "ground_state": {"method": "r²SCAN+rVV10", "program": "dft", "energy_above_hull_meV_per_atom": 132, "band_gap_eV": 3.44, "magnetic_order": "none"}, "notes_on_the_results": {"notes": ["With 2% less and more volume (steps of 0.02 in ln V), and the shape and atoms relaxed, the pressure changes by +0.46 and −0.43 GPa, which is a bulk modulus of 22.0 GPa. Each 1% of volume changes a by 0.99%, b by 0.52% and c by −0.07%, and the angles too.", "The r²SCAN+rVV10 gap changes by −23 meV when squeezed and by +25 meV when stretched, so dE/d ln V is 1.20 eV and dE/dP is −54.3 meV per GPa.", "The gap stays direct, so the least direct gap has nearly the same slope."]}, "run_times": {"this_property": ["r²SCAN+rVV10 relaxation in a fixed cell, 11 runs (40 atoms, 120 k-points): from 31 s (1 step) to 93 s (8 steps) on 16 vCPUs, summing to 12 min.", "r²SCAN+rVV10 single point with band energies, 3 runs (40 atoms, 36 k-points): from 17 s (bands at 75 k-points) to 19 s (bands at 38 k-points) on 16 vCPUs (Intel Xeon), summing to 54 s.", "Together these used 3.5 vCPU-hours."]}}